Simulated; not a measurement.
{"formula": "Tl2FePu3O12", "space_group": "C2/m", "property": "relaxed structure and formation energy", "method": {"name": "r²SCAN", "program": "dft", "known_error": "On compounds of Pa to Cm in our tests, with or without rVV10, it missed over 50 measured formation enthalpies by 0.07 to 0.08 eV per atom and 147 volumes by 2.2% on average."}, "notes": ["A learned potential took the relaxation's first steps, and DFT finished it. No distortion of lower symmetry was looked for, except any that an order of spins or orbitals brings, so the crystal may be unstable against one.", "The values with spin–orbit coupling rest on a further run, with no atom moved and the spins started along c. All the others leave it out. With Pa to Cm we haven't tested the coupling's effect on the formation energy against measurement, and it can differ much between functionals and between programs.", "The hull is built from a list of measured and predicted phases of these elements, in the same method. Most of those were relaxed by a learned potential and then loosely by DFT, which in a few left the potential's cell as it was.", "In our tests the cohesive energies of 22 transition metals missed by 0.4 eV per atom on average, and a compound carries its elements' errors in proportion.", "In our tests the cohesive energies of Th to Cm missed by up to 1 eV per atom.", "Without spin–orbit coupling, which lowers free atoms of Tl, Pb, Bi and Po, the cohesive energy is too high.", "The density takes Pu's mass number as 244.", "A label such as Pu1 counts that element's sites, in the structure's order.", "Our list of phases has no other structure of this formula, so none was compared.", "A partly filled 5f shell has several states in r²SCAN, and a calculation can end in one that is up to 0.1 eV per atom above the lowest, with another gap and another ranking of the magnetic orders. An order of the 5f electrons can distort a crystal far more here than it really does: in our tests it strained a cubic one by 3.5%.", "The moments on plutonium are the spins alone, without the orbital moment, which opposes the spin and is usually as large or larger. The real moments on plutonium, and their order, may be quite different, or they may vanish.", "Plutonium has no stable isotope, so this crystal is radioactive.", "With spin–orbit coupling a gap in r²SCAN is usually too narrow, so it needn't be nearer the real one than the gap without.", "r²SCAN can choose the wrong magnetic order, or give one to a crystal that really has none."], "values": {"formation_energy_eV_per_atom": -2.107, "energy_above_hull_meV_per_atom": 139, "cohesive_energy_eV_per_atom": 5.03, "band_gap_eV": 0.83, "gap_is_direct": false, "least_direct_gap_eV": 0.9, "density_g_per_cm3": 7.44, "volume_Å3_per_atom": 17.21, "magnetic_order": "ferromagnetic", "kind_of_order_is_decided_in_this_method": true, "net_moment_μB_per_formula_unit": 10.0, "formation_energy_with_spin_orbit_eV_per_atom": -2.171, "band_gap_with_spin_orbit_eV": 0.65, "dimensions_of_bonding": 3, "is_polar": false, "nearest_neighbours_Å": {"Pu–O": 1.88, "Fe–O": 1.9, "Tl–O": 2.79}, "neighbours": {"Tl": "6 O at 2.79 to 3.16 Å [2 more O at 3.51 Å]", "Fe": "6 O (2 at 1.90 and 4 at 2.01 Å) [FeO₆ octahedron]", "Pu1": "6 O (4 at 2.00 and 2 at 2.01 Å) [PuO₆ octahedron]", "Pu2": "6 O (2 at 1.88, 2 at 2.10 and 2 at 2.23 Å) [PuO₆ octahedron, uneven bonds, angles 87 to 93°]", "O1": "1 Fe at 1.90 Å, 1 Pu at 2.01 Å and 1 Tl at 2.79 Å", "O2 and O3": "2 Pu at 2.00 to 2.23 Å (136 to 137° apart) and 1 Tl at 2.97 to 3.11 Å", "O4": "1 Pu at 1.88 Å, 1 Fe at 2.01 Å and 1 Tl at 3.16 Å"}, "shortest_distances_of_other_pairs_Å": {"Fe–Pu": 3.67, "Tl–Fe": 3.76, "Tl–Pu": 3.85, "Pu–Pu": 3.9}, "lowest_mixture_of_other_formulas": [{"formula": "PuO2", "space_group": "Fm-3m", "share_of_atoms": 0.5, "formation_energy_eV_per_atom": -3.581, "structure_is_from": "the Materials Project"}, {"formula": "Tl2O3", "space_group": "Ia-3", "share_of_atoms": 0.278, "formation_energy_eV_per_atom": -0.783, "structure_is_from": "the Materials Project"}, {"formula": "FeO2", "space_group": "P4_2/mnm", "share_of_atoms": 0.167, "formation_energy_eV_per_atom": -1.422, "structure_is_from": "our own calculations"}, {"formula": "O2", "space_group": "C2/m", "share_of_atoms": 0.056, "formation_energy_eV_per_atom": -0.028, "structure_is_from": "the Materials Project"}], "energy_above_that_mixture_meV_per_atom": 139}, "structure": {"cell": {"a": 12.443, "b": 7.798, "c": 7.461, "beta": 121.13}, "sites": [["Tl", "4i", 0.3174, 0, 0.4931], ["Fe", "2a", 0, 0, 0], ["Pu", "2c", 0, 0, 0.5], ["Pu", "4e", 0.25, 0.25, 0], ["O", "4i", 0.0561, 0, 0.2907], ["O", "4i", 0.3213, 0, 0.0802], ["O", "8j", 0.1272, 0.181, 0.6625], ["O", "8j", 0.1287, 0.1821, 0.0639]], "relaxed_in": "r²SCAN", "before_relaxation": {"source": "a calculated one from the Alexandria database", "space_group": "R-3m", "cell": {"a": 7.89, "c": 17.724}, "sites": [["Tl", "6c", 0, 0, 0.3412], ["Fe", "3a", 0, 0, 0], ["Pu", "9d", 0.5, 0, 0.5], ["O", "18h", 0.122, 0.878, 0.9369], ["O", "18h", 0.1231, 0.8769, 0.1967]]}}, "notes_on_the_results": {"notes": ["The crystal's relaxation began in space group R-3m with 18 atoms in the primitive cell, and didn't keep that symmetry.", "Through its 6 O, Tl shares faces with 1 Fe and 2 Pu, and corners with 3 Pu. Through its 6 O, Fe shares faces with 2 Tl, and corners with 6 Pu. Through its 6 O, Pu1 shares corners with 6 Tl, 2 Fe and 4 Pu (Pu–O–Pu 136°). Through its 6 O, Pu2 shares faces with 2 Tl, and corners with 2 Fe and 4 Pu (Pu–O–Pu 136 to 137°).", "The formation energy is relative to hcp Tl, ferromagnetic bcc Fe, distorted δ-Pu (not its usual form, antiferromagnetic in r²SCAN, unlike the real metal) and O₂ molecules.", "The band gap is indirect, from a point near k = (1, 0.34, −0.5) to Γ. Both edges of the gap belong to the majority spin. The least direct gap within one spin lies at a point near k = (0.61, 0.41, −0.19). r²SCAN puts the filled 5f levels of plutonium too high and the empty ones too low, so the real gap may be much wider than r²SCAN's, as it was by 1.5 to 2 eV in our tests of three dioxides. Here k is in the reciprocal axes of the conventional cell.", "Spin–orbit coupling changes the gap by at most a third, and on average narrows the direct gaps by under a third of the least one, so the bands are taken not to be inverted by it."]}, "run_times": {"relaxation_and_ground_state": ["The learned potential PET-OMat, first guess at the structure, which DFT may not use (18 atoms): 11 s on 4 vCPUs (AMD EPYC).", "r²SCAN single point, 8 runs (18 atoms): from 12 s (108 k-points, light settings) to 22 s (98 k-points, spin-polarised, light settings) on 4 vCPUs (AMD EPYC), summing to 2.6 min.", "r²SCAN single point, 24 runs (spin-polarised): from 12 s (18 atoms, 128 k-points, light settings) to 4.8 min (36 atoms, 64 k-points, light settings) on 16 vCPUs, summing to 24 min.", "r²SCAN relaxation, 6 runs (spin-polarised): from 63 s (18 atoms, 5×5×5 k-mesh, 9 steps) to 15 min (36 atoms, 32 k-points, 25 steps) on 16 vCPUs, summing to 31 min.", "r²SCAN single point with band energies, 4 runs (18 atoms, spin-polarised): from 22 s (48 k-points, bands at 16 k-points) to 68 s (5×5×5 k-mesh, bands at 146 k-points) on 16 vCPUs (AMD EPYC), summing to 3.1 min.", "r²SCAN+SOC single point with band energies, 2 runs (18 atoms, 48 k-points): 2.5 min (bands at 16 k-points) and 8.1 min (with a search for the band edges over many further k-points) on 16 vCPUs (AMD EPYC).", "Together these used 19 vCPU-hours."]}}